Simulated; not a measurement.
{"formula": "LiNb3O8", "space_group": "P2_1/c", "property": "quasiparticle band gap", "method": {"name": "G₀W₀ from r²SCAN, without phonons or spin–orbit coupling, but for the values that name the coupling", "program": "dft", "known_error": "In our tests on 47 oxides of early transition metals, G₀W₀ from r²SCAN was nearly always too wide: by 0.3 eV on average against ten band gaps, and by 1.2 against 37 edges of absorption. With Ti, V or Cr that is probably partly because our basis is incomplete."}, "notes": ["For the gap with spin–orbit coupling, each band edge is moved as the coupling moves it in r²SCAN.", "Excitons absorb light below this gap: by some tens of meV in a covalent semiconductor, by up to several tenths of an eV in an oxide, and by 1 to 4 eV where molecular ions or separate groups, such as NO₂⁻ or VO₄³⁻, hold them.", "The DFT code gives the quasiparticle levels, and our own scripts extrapolate them in plane waves and k-points and interpolate them onto a denser mesh of k-points.", "Coordinates of k are in the reciprocal axes of the conventional cell."], "caution": "Some of these results are doubtful; see the notes after them.", "values": {"band_gap_eV": 4.83, "gap_type": "indirect, but nearly direct", "valence_top_at": "zone-boundary point k = (0.5, 0, 0)", "conduction_bottom_at": "Γ", "least_direct_gap_eV": 4.87, "least_direct_gap_at": "Γ", "numerical_error_eV": 0.07, "quasiparticle_weight_at_valence_top": 0.74, "quasiparticle_weight_at_conduction_bottom": 0.78, "gap_between_the_same_states_in_r²SCAN_eV": 3.62, "gap_between_the_same_states_with_bare_exchange_eV": 14.3, "band_gap_with_spin_orbit_eV": 4.83, "least_direct_gap_with_spin_orbit_eV": 4.86}, "measured": ["Measured: band gap 3.71 eV (powder, diffuse reflectance).", "Measured: band gap 3.89 eV (powder, optical absorption edge).", "Measured: band gap 3.76 eV (powder, diffuse reflectance)."], "structure": {"cell": {"a": 7.492, "b": 5.025, "c": 15.329, "beta": 107.31}, "sites": [["Li", "4e", 0.2393, 0.2425, 0.0793], ["Nb", "4e", 0.0189, 0.7416, 0.1649], ["Nb", "4e", 0.2516, 0.7452, 0.4258], ["Nb", "4e", 0.4912, 0.2333, 0.3314], ["O", "4e", 0.0003, 0.0625, 0.0986], ["O", "4e", 0.0851, 0.584, 0.7837], ["O", "4e", 0.1479, 0.0667, 0.451], ["O", "4e", 0.2364, 0.5973, 0.155], ["O", "4e", 0.279, 0.0813, 0.8451], ["O", "4e", 0.3527, 0.6031, 0.5395], ["O", "4e", 0.4143, 0.0678, 0.2177], ["O", "4e", 0.4613, 0.578, 0.8994]], "relaxed_in": "r²SCAN", "starting_structure": "a measured one from the Crystallography Open Database"}, "ground_state": {"method": "r²SCAN", "program": "dft", "energy_above_hull_meV_per_atom": 0, "band_gap_eV": 3.6, "magnetic_order": "none"}, "notes_on_the_results": {"notes": ["Other k-points, in another valley or along a flat band, lie so near an edge in energy that whether the gap is direct is too close to tell. Taken at face value, the valence band is 0.04 eV lower at Γ than at the zone-boundary point k = (0.5, 0, 0), and the conduction band is about as high at a point near k = (0, 0.28, 0) as at Γ.", "In r²SCAN the conduction-band bottom is at a point near k = (0, 0.28, 0), where G₀W₀'s band is too near its own bottom to tell which is lower.", "On 12 k-points, with the screening and the empty bands cut off at 100 eV, G₀W₀'s gap is an unconverged 4.66 eV. Extrapolating the mesh, from 6 and 12 points, changes that by −0.03 eV. Extrapolating the basis, by runs with harder PAW files and cutoffs of up to 260 eV on a coarser mesh, and by a remainder that is fitted to higher cutoffs in small cells, changes it by +0.19 eV. The numerical error is about ±0.07 eV, mostly from the basis.", "Spin–orbit coupling changes r²SCAN's gap by under 0.02 eV."]}, "run_times": {"this_property": ["G₀W₀@r²SCAN quasiparticle energies with their ground state, 2 runs (48 atoms): 68 s (6 k-points, 1,431 bands, 100 eV screening cutoff) and 2.1 min (2 k-points, 2,832 bands, 165 eV screening cutoff) on 16 vCPUs (AMD EPYC).", "G₀W₀@r²SCAN quasiparticle energies with their ground state, 2 runs (48 atoms): 98 s (12 k-points, 1,431 bands, 100 eV screening cutoff) and 2.8 min (2 k-points, 5,425 bands, 260 eV screening cutoff) on 60 vCPUs.", "G₀W₀@r²SCAN quasiparticle energies with their ground state, 2 runs (48 atoms, 2 k-points): 90 s (1,431 bands, 100 eV screening cutoff) and 2.0 min (1,526 bands, 105 eV screening cutoff) on 4 vCPUs (AMD EPYC).", "r²SCAN single point with band energies, 2 runs (48 atoms, 18 k-points): 10 s (bands at 1 k-point) and 11 s (bands at 6 k-points) on 16 vCPUs (AMD EPYC).", "r²SCAN+SOC single point with band energies (48 atoms, 18 k-points, with a search for the band edges over many further k-points): 34 s on 16 vCPUs (AMD EPYC).", "Together these used 5.8 vCPU-hours."]}}